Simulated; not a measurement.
{"what": "Modifying a surface, as before an etch: added Cl, on Ir(111), with a quarter layer of O in fcc hollows (2×2)", "coverage": "4 Cl atoms in the cell, which is 3.9 per nm², or 1/4 for each (1×1) cell of the unreconstructed face", "series": "The coverage changes, through 4, 8, 12 and 16 in the cell.", "method": "Plane-wave PAW DFT in our DFT code, with a smooth cutoff centred on 570 eV, a shifted 3×3 mesh, a dipole correction, and Gaussian smearing of 0.2 eV, extrapolated to zero. Slabs and gases were relaxed in r²SCAN+rVV10. RPBE and rev-vdW-DF2 are single points on the r²SCAN+rVV10 structures and lattice, and of those only rev-vdW-DF2 has dispersion. The cell keeps the untreated lattice, so a modified layer can be strained. Energies have no zero-point, thermal or spin–orbit terms, and none is a barrier. Each slab's energy had a search for lower electronic states, spin-polarised ones included. Each gas is the lowest of a few shapes, in each functional's own lowest spin, which needn't be the measured ground state.", "starting_surface": "Ir₆₄O₄, over 101.8 Å². The slab was cut from the bulk crystal, with 4 atomic layers. The lowest 2 are held at the bulk's places.", "search": "Basin hopping with short anneals, on the learned potentials PET-MAD-XS and PET-MAD-S (1.6), which have no spin, tried 7,402 structures, with the added atoms on the surface, in its bonds and beneath it. The lowest structures with other added elements were also tried here, first on a learned potential. The surface's own atoms could move, but none was added or lost. A structure didn't count if a molecule had come off, if two like added atoms had bonded, if one lay among the held atoms, or if it stood over 6 Å above the starting top. DFT calculated 16 of them and relaxed 2, with PET-MAD-S choosing the optimiser's steps. DFT ranked them without spin, apart from the few that had a search for lower states. The lowest in this cell needn't be the real surface's form, nor one that it can reach.", "known_errors": "This kind's check against measurements passed for structures, and missed for energies and levels. In r²SCAN+rVV10, 25 bond lengths of adatoms on metals, Si and Ge were off by a mean 1.3% (0.03 Å), and the commonest site was right in all 30 layers, though for I on Ni(100) the lowest structure was a rebuilt one, and not the measured overlayer. It overbound H, O, Cl and I on metals by a mean 12% of the bond to the free atom (0.41 eV in 14 cases, against a mark of 8%), and by 28% in the four with a halogen. On those 14, rev-vdW-DF2 erred by 12% and RPBE by 5%. They take the lowest calculated coverage, which can be below the measured one. In r²SCAN+rVV10, eight changes of a work function, ionisation energy or electron affinity were off by a mean 38% (0.51 eV, against a mark of 25%), and 11 of 12 measured signs were right. The largest error was 87% (2.6 eV), for O on diamond, where the search found a rebuilt layer that the real surface needn't have. Against nine measured enthalpies of reactions among main-group gases, the bare electronic energies were off by a mean 2% (0.16 eV) in r²SCAN+rVV10, 8% in RPBE, 5% in rev-vdW-DF2 and 2% in HSE06. Against four of tungsten's fluorides, which also lack spin–orbit coupling, r²SCAN+rVV10 overbound by a mean 7% (0.9 eV). Removal energies haven't been checked against measurements, and aren't etch rates. They can jump by several eV between coverages, with how well the hole heals. Of about 1,600 whose remaining atoms another calculation also reached, a fifth were over 10% lower with the rest in its lowest known form. RPBE's removal energies can be far below the others'. In one test each on Si, TiN and HfO₂, relaxing the slabs in RPBE at its own volume raised them by 1, 5 and 19% (up to 0.65 eV), which closed under a fifth of that difference. A second search, twice as hard and from another seed, ended over 0.05 eV a cell above or below the first in 3 of 78 plain overlayers, and in 33 of 76 rebuilt layers. Those 33 differed by a median 3% of the mean reaction energy (0.04 eV), and four by over 10%. On the same structures and one k-point, VASP differed from our DFT code by a mean 0.7% in both 173 reaction energies (0.01 eV) and 100 removal energies (0.03 eV).", "lowest_structure_in_r²SCAN+rVV10": "The added atoms lie on the surface, and break none of its back bonds.", "reaction_energies_eV (negative is downhill)": [{"reaction": "1/2 Cl₂(g) → Cl(surface)", "mean_from_the_starting_surface": {"r²SCAN+rVV10": -1.73, "RPBE": -1.03, "rev-vdW-DF2": -1.51}, "methods_on_its_sign": "they agree"}, {"reaction": "Cl(g) → Cl(surface)", "mean_from_the_starting_surface": {"r²SCAN+rVV10": -3.04, "RPBE": -2.33, "rev-vdW-DF2": -2.93}, "methods_on_its_sign": "they agree"}, {"reaction": "HCl(g) → Cl(surface) + 1/2 H₂(g)", "mean_from_the_starting_surface": {"r²SCAN+rVV10": -0.77, "RPBE": -0.13, "rev-vdW-DF2": -0.65}, "methods_on_its_sign": "they agree"}], "taking_off_an_atom": {"about": "The energy to take one atom of the surface into the gas, alone or with ligands from within 5 Å. PET-MAD-S ranked up to 12 unlike atoms that have enough within that reach, mostly with only their own and the nearest others, and DFT relaxed what the easiest of those left behind. That had no further search, so each value is an upper bound on its reaction's energy in this cell. A lone atom was taken from a modified site. Bonds and moves are net changes, since a like atom can drop into the hole. Only these products were tried.", "from_this_surface": [{"leaves_as": "IrCl(g)", "its_unpaired_electrons_in_r²SCAN+rVV10": 2, "energy_eV": {"r²SCAN+rVV10": 7.87, "RPBE": 5.96, "rev-vdW-DF2": 7.66}, "methods_on_the_sign": "they agree", "bonds_cut": {"Ir–Ir": 9}, "its_ligands": "It had 1 of its 1 ligand already.", "atoms_tried": 2, "largest_move_of_the_rest_Å": 0.04}], "from_the_starting_surface": [{"leaves_as": "Ir(g)", "its_unpaired_electrons_in_r²SCAN+rVV10": 3, "energy_eV": {"r²SCAN+rVV10": 8.62, "RPBE": 7.22, "rev-vdW-DF2": 8.6}, "methods_on_the_sign": "they agree", "bonds_cut": {"Ir–Ir": 9}, "atoms_tried": 2, "largest_move_of_the_rest_Å": 0.04}]}, "the_modified_layer": {"about": "All in r²SCAN+rVV10, as means over each group. For the surface's own atoms, two numbers are the values before and after the modification. Bonds are judged by distance. A back bond joins two of the starting surface's atoms, other than H and terminal groups, and counts as broken once it's 25% longer or another atom has gone into it. ICOHP (more negative for a stronger covalent bond, and not a bond energy) and the bond order ICOBI come from our DFT code's own, still provisional projection, and compare only between bonds of the same elements. Bader's charges are left out where their basins are in doubt. Löwdin's depend on the projection, and show only trends.", "added_atoms": [{"atoms": "4 Cl, bonded to 1 Ir", "height_over_those_Å": 2.29, "Bader_charge_e": -0.36, "Löwdin_charge_e": -0.29, "Cl–Ir": {"length_Å": 2.287, "ICOHP_eV": -3.48, "ICOBI": 0.52}}], "lowest_and_highest_added_atom_over_the_starting_top_Å": [1.09, 1.09], "mean_distance_to_the_nearest_like_added_atom_Å": {"Cl": 5.39}, "the_surface's_atoms": [{"atoms": "4 Ir, bonded to 1 Cl of the added atoms", "rise_Å": 0.07, "Bader_charge_e": [-0.06, 0.16], "change_of_Löwdin_charge_e": 0.17, "back_bonds_an_atom": {"before": 9.0, "kept": 9.0}, "kept_back_bonds": {"to": "Ir", "length_Å": [2.702, 2.717], "ICOHP_eV": [-1.48, -1.42], "ICOBI": [0.258, 0.239]}}], "broken_back_bonds_in_the_cell": 0}, "levels_eV": {"work_function_before_and_after": {"r²SCAN+rVV10": [5.76, 6.64], "RPBE": [5.43, 6.29], "rev-vdW-DF2": [5.85, 6.59]}, "its_change": {"r²SCAN+rVV10": 0.88, "RPBE": 0.86, "rev-vdW-DF2": 0.74}}, "other_structures": {"others_that_r²SCAN+rVV10_relaxed_to_within_0.01_to_0.2_eV_a_cell": 0}, "structure": {"about": "Relaxed in r²SCAN+rVV10, in Cartesian Å, and without its 32 deepest atoms.", "cell": [[10.844, 0.0, 0.0], [-5.422, 9.391, 0.0], [0.0, 0.0, 27.0]], "added": ["Cl -2.70 6.27 10.92", "Cl 0.02 1.57 10.92", "Cl 2.70 6.25 10.92", "Cl 5.40 1.56 10.92"], "others": ["O 8.13 3.13 9.78", "O 5.42 7.83 9.78", "O 0.00 7.83 9.78", "O 2.71 3.13 9.77", "Ir -2.71 6.26 8.64", "Ir 0.00 1.57 8.63", "Ir 2.71 6.26 8.63", "Ir 5.42 1.56 8.63", "Ir 4.00 8.65 8.62", "Ir 6.71 3.95 8.62", "Ir 8.13 1.48 8.62", "Ir 1.43 8.65 8.62", "Ir 4.14 3.95 8.62", "Ir 5.42 6.18 8.62", "Ir 1.28 3.95 8.62", "Ir -1.29 3.95 8.62", "Ir -1.43 8.65 8.62", "Ir -4.00 8.65 8.62", "Ir 0.00 6.18 8.62", "Ir 2.71 1.48 8.62", "Ir -1.35 2.34 6.39", "Ir 4.06 7.04 6.39", "Ir -4.06 7.04 6.39", "Ir 6.77 2.34 6.39", "Ir 1.36 7.04 6.39", "Ir 4.08 2.34 6.39", "Ir 0.00 0.01 6.39", "Ir -2.71 4.71 6.39", "Ir 5.42 0.01 6.39", "Ir 2.71 4.71 6.39", "Ir -1.37 7.04 6.39", "Ir 1.35 2.34 6.39", "Ir 8.13 0.00 6.38", "Ir 5.42 4.70 6.38", "Ir 0.00 4.70 6.38", "Ir 2.71 0.00 6.38"]}, "run_times": ["r²SCAN+rVV10 relaxation of the starting surface in our DFT code, with other functionals' single points (68 atoms): 1,548 s on 16 vCPUs (AMD EPYC).", "r²SCAN+rVV10 relaxations of a gas in our DFT code, with other functionals' single points, 6 runs (1 to 2 atoms): 29 to 1,211 s each on 8 vCPUs (AMD EPYC).", "r²SCAN+rVV10 relaxations with the treatment undone, in our DFT code (68 atoms): 210 s on 32 vCPUs (AMD EPYC).", "r²SCAN+rVV10 relaxations of the surfaces that products leave behind, in our DFT code, with other functionals' single points, 2 runs (67 to 70 atoms): 1,244 to 1,941 s each on 32 vCPUs (AMD EPYC, Intel Xeon).", "basin hopping on the learned potentials PET-MAD-XS and PET-MAD-S (1.6), 2 runs (72 atoms): 426 to 572 s each on 16 vCPUs (AMD EPYC, Intel Xeon).", "r²SCAN+rVV10 relaxations of a coverage's candidates in our DFT code, with other functionals' single points (72 atoms): 1,698 s on 32 vCPUs (AMD EPYC).", "relaxations with a learned potential, and not DFT (72 atoms): 1 s on one shared H100.", "a look for atoms to remove, on the learned potential PET-MAD-S (1.6): 16 s on 32 vCPUs (AMD EPYC 9755)."]}